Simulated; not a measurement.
{"formula": "CrNiRuGa", "space_group": "F-43m", "property": "orbital make-up of the electronic states", "method": {"name": "r²SCAN, with Löwdin's projections of the states", "program": "our DFT code", "known_error": "In our tests on 61 crystals, our DFT code and VASP agreed within 0.05 eV on a centre and 1 point on a share nine times in ten, but another choice of orbitals often changes a share by 10 to 60% of itself, and typically moves a centre by 0.1 eV, or by 0.3 for an early metal's d and 0.7 for a metal's p."}, "notes": ["Our DFT code projects the states on free atoms' orbitals, made orthogonal by Löwdin's method, and our own script averages over energy, so counts and shares are approximate.", "A shell's centre is the mean energy of the middle 80% of its filled states, over all its element's atoms, and its marks are the means around their 10% and 90% points. Its count includes its share of the bonds, so a formally empty shell has one too.", "Energies are from the Fermi level, and states are counted down to −12 eV, or −17 for Cr 3d, Ga 4s and Ga 4p. A shell may have gaps between its marks, so its centre is a mean and needn't be a level. Weight in a distant band can pull a mark far out, and the centre too.", "Densities of states are of both spins, and are converged to about 5%, except beside narrow peaks and in dips. Those at the Fermi level are averaged over about 0.1 eV, so beside a steep edge they take in its tail.", "The rest of the states lies in shells that aren't named, such as most elements' outer s, or in no orbital, as between the atoms. Most metals' empty p shells aren't projected on, so their neighbours' counts and shares take in part of that weight.", "The remaining notes are on the crystal's structure and ground state.", "r²SCAN puts the magnetic metals Cr, Fe and Co too low in energy beside many of their compounds, so one that has been made can seem unstable, most of all where that element is among its competing phases.", "r²SCAN can give a metal moments that are too large, or that the real one lacks, and can choose the wrong order."], "values": {"filled_shells": {"Cr 3d": {"electrons_per_atom": 5.0, "centre_eV": -2.22, "lower_mark_eV": -4.8, "upper_mark_eV": -0.6}, "Ni 3d": {"electrons_per_atom": 8.8, "centre_eV": -2.48, "lower_mark_eV": -4.0, "upper_mark_eV": -1.3}, "Ru 4d": {"electrons_per_atom": 7.5, "centre_eV": -2.83, "lower_mark_eV": -5.1, "upper_mark_eV": -1.0}, "Ga 4s": {"electrons_per_atom": 1.2, "centre_eV": -7.57, "lower_mark_eV": -9.3, "upper_mark_eV": -2.2}, "Ga 4p": {"electrons_per_atom": 2.4, "centre_eV": -4.01, "lower_mark_eV": -6.2, "upper_mark_eV": -1.2}}, "states_at_the_fermi_level_per_eV_per_atom": 0.46, "mean_states_per_eV_per_atom_in_ranges_from_the_fermi_level": {"−1.5 to 0 eV": 0.81, "−0.3 to 0 eV": 0.6, "0 to 0.3 eV": 0.6, "0 to 1.5 eV": 0.7}, "shares_at_the_fermi_level_percent": {"Cr 3d": 47, "Ru 4d": 37, "Ni 3d": 7, "Ga 4p": 6, "Ga 4s": 1, "the rest": 2}, "states_at_the_fermi_level_per_eV_per_atom_of_its_element": {"Cr 3d": 0.86, "Ni 3d": 0.12, "Ru 4d": 0.69, "Ga 4s": 0.024, "Ga 4p": 0.11}}, "structure": {"cell": {"a": 5.877}, "sites": [["Cr", "4a", 0, 0, 0], ["Ni", "4c", 0.25, 0.25, 0.25], ["Ru", "4d", 0.75, 0.75, 0.75], ["Ga", "4b", 0.5, 0.5, 0.5]], "relaxed_in": "r²SCAN", "starting_structure": "a calculated one from the Open Quantum Materials Database"}, "ground_state": {"method": "r²SCAN", "program": "our DFT code", "energy_above_hull_meV_per_atom": 29, "magnetic_order": "ferromagnetic"}, "notes_on_the_results": {"notes": ["Within 1.5 eV of the Fermi level the density of states, per eV and atom and averaged over about 0.1 eV, is highest (1.70) at −1.00 eV. Within 1.5 eV of the Fermi level it is lowest (0.16) at −0.55 eV."]}, "run_times": {"this_property": ["Our DFT code, r²SCAN single point with density of states (4 atoms, 11×11×11 k-mesh, 19×19×19 k-mesh for the density of states, spin-polarised): 29 s on 4 vCPUs (AMD EPYC)."]}}